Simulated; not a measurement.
{"material": "an amorphous solid of 32.9% BaO, 13.3% Bi₂O₃, 53.8% SiO₂ by moles", "nominal_atomic_percent": {"Ba": 11.19, "Bi": 9.08, "O": 61.42, "Si": 18.3}, "how_its_cells_were_made": "The learned potential PET-MAD-S 1.6 cooled 6 melts of about 98 atoms (starting temperature 4000 to 4500 K) at 87 to 99 K/ps, with its pressure corrected to DFT's, to 45% of their starting temperature, and then to 300 K in a few ps. VASP, in r²SCAN+rVV10 without spin, then relaxed each glass's atoms and volume at 0 K. Springs kept the hot anions from pairing. So fast a quench leaves more disorder than a real glass has, and the composition may really crystallise or unmix.", "cell": "Number 4 of 6. One cell's values scatter about the glass's.", "atoms_in_the_cell": {"Ba": 11, "Bi": 10, "O": 62, "Si": 18}, "structure": {"method": "A learned potential's quench, last relaxed in r²SCAN+rVV10 by our DFT code.", "cubic_cell_side_angstrom": 11.728, "positions_angstrom": {"Ba": [[6.06, 6.05, 3.51], [8.09, 11.7, 6.95], [7.9, 4.46, 6.86], [11.66, 10.23, 0.35], [11.36, 5.65, 3.13], [4.05, 3.77, 0.08], [9.35, 2.2, 10.52], [0.74, 1.99, 2.77], [3.11, 6.96, 6.18], [0.79, 4.61, 8.07], [5.32, 1.9, 3.28]], "Bi": [[9.89, 6.19, 10.67], [2.61, 8.86, 9.34], [2.35, 1.09, 9.53], [6.91, 8.21, 7.06], [2.63, 7.95, 2.95], [11.13, 8.11, 7.59], [11.59, 9.32, 4.29], [3.91, 2.82, 6.88], [6.16, 11.56, 10.87], [6.56, 7.26, 10.72]], "O": [[4.19, 3.91, 5.1], [1.87, 6.52, 1.64], [5.81, 10.47, 3.94], [7.74, 0.62, 0.36], [5.95, 2.44, 7.3], [11.35, 6.73, 0.38], [5.91, 10.32, 6.64], [7.59, 8.56, 3.31], [4.24, 7.6, 8.59], [3.56, 10.1, 5.39], [0.2, 3.86, 1.15], [8.98, 2.13, 6.21], [8.55, 4.75, 2.39], [6.28, 9.83, 1.41], [11.4, 1.69, 5.32], [1.78, 0.08, 1.6], [1.75, 8.07, 11.17], [11.08, 11.71, 7.34], [1.45, 7.56, 8.07], [9.0, 8.81, 8.35], [5.12, 5.74, 10.25], [1.61, 2.83, 10.79], [3.64, 9.99, 1.33], [8.17, 2.01, 2.53], [10.67, 4.15, 6.39], [8.57, 4.39, 11.55], [2.94, 11.21, 7.81], [7.91, 6.93, 5.43], [4.36, 0.83, 0.99], [7.14, 6.4, 0.83], [1.63, 5.36, 11.07], [0.25, 0.45, 9.85], [3.43, 5.96, 3.78], [10.03, 7.86, 4.04], [6.27, 3.97, 1.4], [10.67, 6.43, 8.66], [8.47, 9.42, 5.65], [7.45, 3.43, 9.18], [1.44, 11.61, 5.7], [0.57, 8.96, 2.43], [6.05, 6.08, 7.72], [8.08, 11.16, 2.76], [9.65, 11.08, 9.48], [11.11, 4.26, 10.33], [5.36, 8.18, 5.32], [1.2, 1.93, 7.49], [0.1, 9.69, 8.97], [1.04, 7.72, 4.84], [4.93, 2.28, 9.79], [1.5, 4.25, 4.51], [3.87, 0.97, 5.66], [5.02, 8.59, 11.24], [9.59, 8.77, 10.96], [3.6, 5.03, 8.07], [7.07, 0.89, 9.24], [10.17, 0.55, 1.43], [9.93, 3.32, 3.99], [7.32, 9.9, 10.04], [3.29, 3.43, 2.68], [7.21, 3.65, 4.35], [4.72, 7.74, 2.03], [2.8, 11.23, 10.95]], "Si": [[5.17, 9.8, 5.32], [8.62, 0.63, 1.74], [4.73, 6.02, 8.68], [4.89, 9.0, 1.08], [3.14, 11.51, 0.82], [10.25, 2.85, 5.57], [6.3, 2.35, 8.93], [6.97, 9.99, 2.88], [1.24, 6.73, 0.16], [0.65, 4.0, 11.35], [3.01, 4.37, 3.96], [3.01, 11.43, 6.22], [8.41, 3.41, 3.35], [11.19, 11.17, 8.89], [8.56, 8.2, 4.62], [0.46, 0.91, 6.51], [8.89, 9.58, 9.78], [7.58, 4.8, 1.0]]}}, "density": {"method": "The volume that VASP's r²SCAN+rVV10 gave after the learned potential's quench.", "known_error": "It was 4% from the measured density (root mean square) in 45 oxide glasses and dense films.", "g_per_cm3": 5.25}, "thermal_conductivity": {"method": "Calculated by the harmonic theory of Allen and Feldman, in r²SCAN+rVV10 without spin, by our plane-wave PAW DFT code. That relaxed the cell's atoms again at its volume, to 0.003 eV/Å, and found its force constants by perturbation theory, at 500 eV and Γ. They were interpolated to 4×4×4 wavevectors, with the long-ranged forces of the Born charges. A mode's diffusivity sums its couplings to the others by the heat flux, and we gave that sum's delta function a Gaussian's standard deviation of 1.1 meV, which is four spacings of the lower half of the modes. The modes have Bose–Einstein statistics, and the structure is frozen at every temperature. Anharmonicity, the long free paths of sound waves, any electrons' heat and a film's interfaces are left out.", "known_error": "It usually reads low, and it failed its check on films. For about 55 bulk oxide glasses at room temperature, it gave a median 0.8 of the measured value, and 0.65 to 1.1 for eight in ten. About a quarter of those were measured as diffusivities, which we multiplied by our own heat capacities. For 19 oxide and nitride films the median was 0.8 too, but that range was 0.5 to 1.6, and it predicted the changes between one laboratory's films no better than assuming none. In–Zn and In–Ga–Zn oxides read 0.45 to 0.75, and no oxide of Hf or Zr could be checked. Other temperatures are nearly unchecked, and the cold values can be much lower still, as Si₃N₄'s was at 100 K.", "at_300_k_w_per_m_k": 0.448, "along_x_y_and_z_at_300_k_w_per_m_k": [0.473, 0.413, 0.457], "by_temperature_w_per_m_k": {"100 K": 0.286, "150 K": 0.351, "200 K": 0.394, "250 K": 0.424, "300 K": 0.448, "400 K": 0.48, "500 K": 0.5, "600 K": 0.513}}, "dielectric_response": {"method": "Perturbation theory in r²SCAN+rVV10 by our DFT code, on a shifted 2×2×2 mesh, with the ions' part from the harmonic modes at Γ. One soft mode can dominate that part in a cell.", "known_error": "These weren't themselves checked against measurements. In 356 oxide cells both constants were a median 2% above those of a method in VASP, whose static constant erred by about 25% against measured oxides. That one was 1.6 to 1.8 times too high for five of nine films with much La or Zr, and only 0.4 to 0.6 of the four highest measured constants, those of Nb₂O₅, SrTa₂O₆, LaLuO₃ and a bismuth borate.", "electronic_dielectric_constant": 3.32, "static_dielectric_constant": 12.9, "mean_born_charges_e": {"Ba": 2.73, "Bi": 3.66, "O": -2.0, "Si": 3.19}}, "run_times": ["r²SCAN+rVV10 relaxation, perturbation theory with a field and Allen–Feldman sums in our DFT code (101 atoms): 643 s on 16 vCPUs (AMD EPYC)."]}